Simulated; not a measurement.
{"material": "amorphous SiO₂/largely crystalline HfO₂ with an oxide layer of 75% P and 25% Pr", "family": "dipole layers between amorphous silica and largely crystalline hafnia", "design": {"dopant": "P", "codopant": "Pr", "share": 25}, "added_cations_1e14_per_cm2": {"P": 5.44, "Pr": 1.81}, "method": "Learned potentials made this structure. NEP89 quenched the two films, and PET-MAD relaxed them, and then, with every mass set to 25 u, melted the middle of the stack at 5000 K, held it at 3200 K for 4.5 ps, cooled it to 1400 K in 9 ps and then to 100 K, and relaxed it. r²SCAN in our DFT code at 500 eV (PAW, Γ point, dipole correction) then relaxed it for up to 12 steps, towards 0.12 eV/Å. Atoms tagged 0 stayed where the potentials put them, and those tagged 2 moved as one body. The undoped stacks' and crystalline oxides' values were calculated beforehand in our DFT code, with the same PAW files. A threshold shift is the vacuum step of a blank, which is the same stack with a layer of HfO₂, less this stack's. The learned potential is poor for open 4f shells, so it melted La in place of Pr, and only the DFT relaxation tells the two apart. There Pr is trivalent, with its 4f electrons held in the core, so their levels are left out of the gap. In trials with P alone, no chain of bonds joined the silica to the hafnia in 3 of 16 cells. The shift of such a cell is that of two separate faces with the oxide between them, and not of a bonded gate stack.", "check_against_measurements": "This method missed its check: for six elements, differences between mean shifts were 0.32 V off, where 0.25 was allowed and predicting no change gives 0.44. That supports a large change's direction, and not its size. The other quantities are unchecked. No measured shift was compared for P. No measured shift was compared for Pr.", "limits": "There is no silicon channel, gate metal or fixed charge, and the layer was put at the interface by hand. The potentials have no explicit long-range electrostatics. PET-MAD's energies favour large dipoles more than r²SCAN's do, so it probably exaggerates differences between layers. The slab's free faces can set its gap. The melt's height is fixed by an assumed volume for each oxide, which the added thickness mostly repeats.", "note": "This is one small glass. Its step scatters from glass to glass by 0.6 to 1.2 V, depending on the layer, so only the mean of many is a prediction. A state's shares are as our DFT code divides it among the atoms, and another division would give other shares.", "caution": "Some of these results are doubtful; see the notes after them.", "zero_of_the_shifts": "The blank only adds HfO₂ to HfO₂, which should shift nothing, yet its vacuum step lies 0.26 ± 0.05 V from that of the stack with no layer, for an unknown cause. So the zero of these shifts is unsure by about that much, and those from the blank were mostly more negative than the measured ones.", "threshold_shift_of_all_cells_V": {"mean": -0.481, "standard_error": 0.098, "cells": 127, "mean_from_the_stack_with_no_layer": -0.208}, "r2SCAN": {"vacuum_step_hafnia_less_silica_eV": -0.516, "slab_gap_eV": 4.389, "highest_filled_state_shares": {"O": 0.95, "Si": 0.0, "Hf": 0.05, "P": 0.0, "Pr": 0.0}, "lowest_empty_state_shares": {"O": 0.65, "Si": 0.14, "Hf": 0.01, "P": 0.03, "Pr": 0.17}, "threshold_shift_V": -0.984, "largest_force_left_eV_per_angstrom": 0.262, "dopants": {"P": {"effective_coordination_number": 3.92, "oxygen_bond_angstrom": 1.537, "share_of_its_oxygens_on_Si": 0.38, "share_of_its_oxygens_on_Hf": 0.25}, "Pr": {"effective_coordination_number": 4.16, "oxygen_bond_angstrom": 2.341, "share_of_its_oxygens_on_Si": 0.0, "share_of_its_oxygens_on_Hf": 0.1}}, "Si_O_Si_bridges": 44, "oxygens_on_one_Si": 9, "O_O_bonds": 0}, "structure_from_the_learned_potentials": {"cell_angstrom": [10.5, 10.5, 30.0], "elements": "O Si O O O O Si O O O Si O O O Si O O Si O Si O Si O O O Si O Si Si O Si Si O O O O Si O O O O O Si O O O O O Si Si Si Si O O O O O O O O Si O O Si Si Si O O Si O Si O O Hf O Hf Hf Hf Hf O Hf O Hf Hf O O Hf O Hf O Hf O Hf O O Hf O O O Hf O Hf O O O O O O O O O O Hf O O O O O O O O O O O Hf Hf Hf O Hf O O Hf O O O O Hf O Hf O Hf O O O O P O P O O O O O O P O O O P O O Pr O O O Pr O P P O", "tags": "01010000100110100100010101110100001000111101111011010101101111101001001111221122122112121211222211111221222112212122211112221221111212111222212111111111111111111111111111", "positions_angstrom": [[2.121, 7.28, 5.12], [6.21, 8.432, 9.831], [10.264, 1.556, 7.855], [3.702, 2.144, 14.168], [2.691, 8.242, 7.609], [8.355, 8.876, 6.674], [4.831, 10.38, 6.004], [0.05, 10.174, 5.894], [8.73, 1.184, 10.733], [6.27, 8.581, 8.242], [0.687, 0.964, 6.631], [2.163, 9.446, 10.954], [1.728, 2.634, 9.527], [10.127, 7.461, 5.491], [0.816, 8.604, 10.842], [0.096, 8.623, 7.907], [5.405, 4.219, 6.27], [5.266, 5.537, 10.154], [1.073, 3.748, 7.46], [0.381, 2.865, 8.614], [3.674, 9.359, 5.425], [9.368, 2.618, 11.035], [3.021, 3.514, 5.597], [10.489, 6.361, 13.939], [0.8, 4.905, 5.136], [3.116, 3.667, 14.242], [4.416, 5.781, 17.393], [3.075, 1.35, 12.909], [0.868, 6.426, 5.704], [6.316, 4.767, 11.257], [1.425, 3.586, 5.884], [3.498, 0.993, 8.226], [4.831, 1.484, 5.529], [4.603, 10.494, 7.596], [7.381, 9.414, 10.384], [6.742, 6.724, 6.512], [9.913, 8.779, 6.444], [4.023, 2.496, 7.828], [3.583, 0.715, 9.804], [0.234, 2.511, 11.951], [10.039, 9.476, 10.45], [8.369, 3.491, 11.919], [6.857, 8.356, 6.756], [4.098, 6.352, 11.071], [8.415, 7.881, 14.047], [9.743, 3.374, 9.652], [6.334, 6.913, 10.243], [1.055, 6.288, 7.322], [3.063, 5.543, 11.968], [7.692, 4.958, 12.011], [1.317, 7.613, 8.212], [8.912, 6.508, 13.409], [0.813, 2.128, 5.481], [8.613, 9.905, 12.628], [2.126, 0.716, 7.374], [3.859, 0.002, 12.462], [4.197, 4.06, 10.132], [6.137, 9.443, 5.76], [1.466, 3.45, 13.98], [1.199, 7.404, 9.82], [3.663, 10.006, 10.859], [3.006, 2.335, 11.689], [3.749, 4.57, 13.075], [5.452, 5.758, 6.883], [8.656, 10.094, 11.021], [3.242, 7.932, 6.092], [4.287, 6.706, 6.276], [4.822, 9.015, 10.476], [4.372, 2.923, 6.285], [5.309, 5.519, 8.49], [2.782, 3.418, 10.493], [7.896, 5.217, 13.71], [4.457, 2.092, 20.657], [7.691, 5.945, 19.502], [2.557, 3.445, 22.859], [4.307, 4.86, 23.345], [4.31, 5.874, 19.447], [9.546, 3.114, 20.72], [4.307, 10.107, 23.358], [6.062, 5.972, 23.065], [6.041, 8.515, 20.738], [9.556, 3.442, 22.863], [0.807, 4.857, 23.345], [2.582, 8.41, 20.75], [2.596, 4.556, 19.292], [2.557, 0.72, 23.062], [9.562, 8.345, 20.786], [4.306, 8.733, 24.83], [0.8, 0.557, 19.682], [7.803, 3.484, 24.818], [4.112, 0.514, 19.437], [5.905, 4.479, 15.747], [9.558, 2.191, 24.447], [2.556, 8.694, 22.875], [4.304, 3.488, 24.816], [0.808, 10.105, 23.358], [9.662, 1.678, 19.208], [8.264, 5.611, 17.438], [9.63, 9.677, 19.226], [0.942, 5.898, 19.494], [2.574, 7.051, 19.166], [7.809, 4.857, 23.348], [0.807, 6.292, 24.876], [7.878, 9.856, 21.188], [4.308, 1.048, 24.875], [6.054, 3.447, 22.861], [6.055, 8.695, 22.875], [4.305, 4.602, 21.213], [7.872, 4.589, 21.176], [0.808, 1.047, 24.877], [0.81, 3.486, 24.816], [9.564, 6.843, 19.416], [2.558, 7.438, 24.454], [6.06, 4.56, 19.263], [7.813, 6.291, 24.879], [9.557, 0.714, 23.067], [6.059, 0.72, 23.065], [0.809, 9.824, 21.256], [2.406, 1.756, 19.231], [6.026, 10.056, 19.389], [0.875, 7.311, 21.035], [9.558, 5.97, 23.061], [9.555, 8.691, 22.874], [4.307, 6.293, 24.874], [6.05, 3.344, 20.8], [7.806, 10.105, 23.36], [6.058, 2.195, 24.446], [9.499, 4.311, 19.063], [2.551, 3.191, 20.707], [4.815, 1.3, 17.694], [7.614, 2.066, 20.555], [2.558, 2.196, 24.444], [4.228, 9.854, 21.211], [2.556, 5.972, 23.06], [0.774, 2.039, 21.11], [2.48, 9.769, 19.213], [7.982, 0.419, 19.376], [7.808, 1.046, 24.88], [9.559, 7.438, 24.454], [0.808, 8.733, 24.83], [6.059, 7.44, 24.456], [4.329, 7.327, 20.955], [7.803, 8.732, 24.832], [7.742, 7.352, 21.03], [3.396, 4.418, 15.626], [1.124, 7.392, 13.553], [1.95, 4.68, 11.17], [0.555, 2.27, 13.461], [8.728, 6.246, 11.787], [9.818, 2.098, 14.236], [8.171, 10.198, 15.049], [4.651, 6.568, 15.066], [5.996, 1.555, 15.479], [6.364, 9.153, 13.532], [7.832, 9.368, 13.894], [7.276, 0.875, 17.471], [0.377, 5.515, 17.462], [1.683, 8.276, 14.595], [4.687, 5.332, 15.988], [2.304, 6.64, 12.913], [6.073, 7.129, 19.175], [7.718, 3.005, 15.258], [1.515, 1.018, 13.414], [9.472, 3.58, 16.598], [0.421, 8.11, 12.355], [4.422, 8.752, 14.69], [5.449, 9.784, 16.406], [5.895, 0.721, 16.752], [9.548, 4.771, 17.527], [0.729, 4.557, 21.11]]}, "structure_after_r2SCAN": {"cell_angstrom": [10.5, 10.5, 30.0], "elements": "O Si O O O O Si O O O Si O O O Si O O Si O Si O Si O O O Si O Si Si O Si Si O O O O Si O O O O O Si O O O O O Si Si Si Si O O O O O O O O Si O O Si Si Si O O Si O Si O O Hf O Hf Hf Hf Hf O Hf O Hf Hf O O Hf O Hf O Hf O Hf O O Hf O O O Hf O Hf O O O O O O O O O O Hf O O O O O O O O O O O Hf Hf Hf O Hf O O Hf O O O O Hf O Hf O Hf O O O O P O P O O O O O O P O O O P O O Pr O O O Pr O P P O", "tags": "01010000100110100100010101110100001000111101111011010101101111101001001111221122122112121211222211111221222112212122211112221221111212111222212111111111111111111111111111", "positions_angstrom": [[2.121, 7.28, 5.12], [6.192, 8.447, 9.831], [10.264, 1.556, 7.855], [3.691, 2.125, 14.151], [2.691, 8.242, 7.609], [8.355, 8.876, 6.674], [4.831, 10.38, 6.004], [0.05, 10.174, 5.894], [8.673, 1.221, 10.831], [6.27, 8.581, 8.242], [0.687, 0.964, 6.631], [2.149, 9.469, 10.875], [1.729, 2.634, 9.522], [10.127, 7.461, 5.491], [0.801, 8.63, 10.856], [0.096, 8.623, 7.907], [5.405, 4.219, 6.27], [5.24, 5.536, 10.178], [1.073, 3.748, 7.46], [0.381, 2.865, 8.614], [3.674, 9.359, 5.425], [9.344, 2.665, 11.071], [3.021, 3.514, 5.597], [10.454, 6.435, 13.974], [0.8, 4.905, 5.136], [3.059, 3.617, 14.31], [4.328, 5.22, 17.738], [3.031, 1.333, 12.914], [0.868, 6.426, 5.704], [6.288, 4.813, 11.304], [1.425, 3.586, 5.884], [3.498, 0.993, 8.226], [4.831, 1.484, 5.529], [4.603, 10.494, 7.596], [7.377, 9.429, 10.345], [6.742, 6.724, 6.512], [9.913, 8.779, 6.444], [4.023, 2.496, 7.828], [3.591, 0.749, 9.801], [0.182, 2.513, 12.018], [10.009, 9.512, 10.521], [8.396, 3.626, 11.898], [6.857, 8.356, 6.756], [4.065, 6.328, 11.112], [8.457, 7.973, 14.207], [9.749, 3.36, 9.659], [6.287, 6.93, 10.25], [1.055, 6.288, 7.322], [3.025, 5.526, 12.018], [7.656, 5.048, 12.082], [1.317, 7.613, 8.212], [8.851, 6.576, 13.494], [0.813, 2.128, 5.481], [8.435, 9.863, 12.649], [2.126, 0.716, 7.374], [3.823, 0.008, 12.435], [4.185, 4.052, 10.134], [6.137, 9.443, 5.76], [1.409, 3.417, 14.043], [1.152, 7.417, 9.826], [3.65, 10.03, 10.852], [2.955, 2.339, 11.706], [3.671, 4.594, 13.181], [5.452, 5.758, 6.883], [8.608, 10.119, 11.055], [3.242, 7.932, 6.092], [4.287, 6.706, 6.276], [4.808, 9.044, 10.45], [4.372, 2.923, 6.285], [5.309, 5.519, 8.49], [2.765, 3.416, 10.508], [7.805, 5.328, 13.759], [4.177, 1.644, 21.054], [7.408, 5.492, 19.941], [2.259, 2.986, 23.289], [4.009, 4.4, 23.775], [4.051, 5.414, 19.822], [9.23, 2.658, 21.152], [4.009, 9.647, 23.788], [5.764, 5.512, 23.495], [5.752, 8.055, 21.159], [9.258, 2.982, 23.293], [0.509, 4.397, 23.775], [2.303, 7.939, 21.175], [2.332, 4.1, 19.692], [2.259, 0.26, 23.492], [9.285, 7.89, 21.213], [4.008, 8.273, 25.26], [0.5, 0.113, 20.12], [7.505, 3.025, 25.248], [3.805, 0.05, 19.882], [5.814, 3.943, 16.015], [9.26, 1.731, 24.877], [2.258, 8.234, 23.305], [4.006, 3.028, 25.246], [0.51, 9.646, 23.788], [9.358, 1.228, 19.638], [7.95, 5.258, 17.861], [9.314, 9.224, 19.649], [0.68, 5.447, 19.889], [2.305, 6.6, 19.543], [7.511, 4.398, 23.778], [0.509, 5.832, 25.306], [7.588, 9.413, 21.603], [4.01, 0.589, 25.305], [5.756, 2.988, 23.291], [5.757, 8.235, 23.305], [4.009, 4.151, 21.628], [7.567, 4.13, 21.632], [0.51, 0.588, 25.307], [0.512, 3.026, 25.246], [9.298, 6.378, 19.861], [2.26, 6.979, 24.884], [5.785, 4.106, 19.702], [7.515, 5.832, 25.309], [9.259, 0.255, 23.497], [5.761, 0.26, 23.495], [0.502, 9.361, 21.681], [2.114, 1.3, 19.674], [5.742, 9.61, 19.801], [0.612, 6.843, 21.448], [9.26, 5.51, 23.491], [9.257, 8.231, 23.304], [4.009, 5.833, 25.304], [5.757, 2.9, 21.244], [7.508, 9.645, 23.79], [5.76, 1.736, 24.876], [8.974, 3.822, 19.483], [2.262, 2.746, 21.122], [4.425, 0.679, 18.05], [7.298, 1.604, 20.971], [2.26, 1.736, 24.874], [3.942, 9.39, 21.634], [2.258, 5.512, 23.49], [0.473, 1.585, 21.537], [2.186, 9.31, 19.656], [7.676, -0.03, 19.806], [7.51, 0.586, 25.31], [9.261, 6.978, 24.884], [0.509, 8.273, 25.26], [5.761, 6.981, 24.886], [4.043, 6.854, 21.361], [7.505, 8.272, 25.262], [7.456, 6.903, 21.457], [3.314, 4.227, 15.759], [1.118, 7.422, 13.591], [1.933, 4.676, 11.183], [0.489, 2.245, 13.53], [8.666, 6.384, 11.861], [9.762, 2.059, 14.32], [7.976, 10.324, 15.018], [4.797, 6.218, 15.495], [5.528, 0.933, 15.819], [6.255, 8.984, 13.682], [7.706, 9.345, 13.94], [6.945, 0.492, 17.804], [0.026, 4.912, 17.934], [1.739, 8.236, 14.664], [4.684, 4.903, 16.313], [2.267, 6.65, 12.929], [5.787, 6.69, 19.594], [7.498, 2.154, 15.655], [1.469, 1.004, 13.434], [8.997, 3.104, 17.04], [0.468, 8.206, 12.413], [4.41, 8.328, 14.989], [5.305, 9.182, 16.841], [5.552, 0.175, 17.139], [9.129, 4.293, 17.964], [0.415, 4.091, 21.472]]}, "notes_on_the_results": {"known_limit": "Where our DFT code holds a lanthanide's 4f shell in the core, it uses pslibrary's PAW files with an added f projector. That projector was set by agreement with VASP, so a repeat in VASP isn't wholly independent. "}, "run_times": ["melt and quench of 2 cells with the learned potential PET-MAD, 64 runs (170 atoms): 2,153 to 7,219 s each on 4 vCPUs (AMD EPYC, Intel Xeon).", "r²SCAN relaxation in our DFT code, 128 runs (170 atoms): 154 to 1,458 s each on 16 vCPUs (AMD EPYC, Intel Xeon).", "HSE06 single point in our DFT code, 4 runs (170 atoms): 589 to 889 s each on 16 vCPUs (AMD EPYC, Intel Xeon)."]}